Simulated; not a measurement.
{"formula": "MgFeSiO4", "space_group": "Pnma", "property": "phonon spectrum", "method": {"name": "harmonic phonons by finite displacements in r²SCAN+U", "program": "The DFT code for the forces and phonopy 4.13 for the interpolation, with our own scripts for the force constants and sums", "known_error": "In our tests of r²SCAN on magnetic insulators, mostly with a U, the highest optical frequency at Γ, without any longitudinal shift, was typically 1% from the measured one and at worst 35% (17 crystals), and the entropy, which lacks the spins' part, up to 22% too low (4)."}, "notes": ["The force constants are from frozen waves at 8 distinct wavevectors, on a superlattice that is at least 9 Å across.", "The LO–TO splitting is from Born charges and ε∞ found by perturbation theory with PBEsol+U, on the crystal as relaxed in PBEsol+U, with a U of 3.5 eV on Fe, so the longitudinal modes and the highest frequency are less sure than the rest.", "The optical frequencies at Γ are without the shift of the longitudinal modes.", "On a superlattice under 10 Å across the displacements may be off by 5% or more, since it has few of the long waves on which they rest.", "The sums over the modes are given whether or not the crystal survives to each temperature, and leave out anharmonicity, thermal expansion and the spins' part.", "An instability between the calculated wavevectors could be missed, as could a weak one to a uniform strain.", "The Debye temperature is that of a Debye spectrum with the same mean frequency, and can lie far from the usual one, which rests on the sound waves.", "The dispersion's lines are in the reciprocal axes of the conventional cell, and run from Γ up to the wave that doubles the primitive cell. A point with * is interpolated, which is least sure for the lowest branches, and can make a real mode imaginary. At ζ = 0 the longitudinal modes have their shift for that direction. On a superlattice under 10 Å across, a low mode with * can be off by half or more, as one was in our test of HfVGe.", "Wavevectors q are in the reciprocal axes of the conventional cell.", "The remaining notes are on the crystal's structure and ground state.", "In our tests on oxides, the gap in r²SCAN with a U missed measured ones by 0.5 eV on average, and was about as often too wide as too narrow.", "r²SCAN+U can choose the wrong magnetic order, or give one to a crystal that really has none."], "structure": {"cell": {"a": 10.32, "b": 5.982, "c": 4.832}, "sites": [["Mg", "4c", 0.2226, 0.25, 0.4939], ["Fe", "4a", 0, 0, 0], ["Si", "4c", 0.4017, 0.25, 0.9301], ["O", "4c", 0.0498, 0.25, 0.7014], ["O", "4c", 0.4024, 0.25, 0.2672], ["O", "8d", 0.1676, 0.5342, 0.285]], "relaxed_in": "r²SCAN+U (U = 2.5 eV on Fe)", "starting_structure": "a calculated one from the Materials Project"}, "values": {"has_imaginary_modes": false, "highest_frequency_cm-1": 1030, "optical_frequencies_at_gamma_cm-1": [81, 120, 136, 138, 142, 147, 153, 171, 173, 181, 189, 201, 209, 212, 218, 219, 226, 235, 240, 241, 265, 268, 268, 270, 287, 309, 315, 316, 318, 320, 321, 321, 328, 334, 338, 344, 346, 352, 362, 363, 374, 374, 381, 388, 389, 396, 397, 412, 429, 448, 452, 465, 471, 472, 479, 512, 514, 529, 556, 559, 564, 568, 577, 583, 604, 821, 829, 829, 830, 853, 857, 871, 891, 897, 918, 920, 929, 931, 944, 947, 954], "highest_longitudinal_frequency_at_gamma_cm-1": 1030, "frequencies_at_zone_boundary_cm-1": {"q = (1/2, 0, 0)": [59, 59, 71, 71, 108, 108, 133, 133, 146, 146, 175, 175, 198, 198, 209, 209, 213, 213, 219, 219, 232, 232, 254, 254, 267, 267, 273, 273, 316, 316, 320, 320, 324, 324, 332, 332, 337, 337, 345, 345, 348, 348, 370, 370, 377, 377, 403, 403, 417, 417, 426, 426, 451, 451, 468, 468, 480, 480, 520, 520, 561, 561, 562, 562, 566, 566, 595, 595, 825, 825, 831, 831, 855, 855, 894, 894, 921, 921, 926, 926, 935, 935, 963, 963], "q = (0, 1/2, 0)": [109, 109, 112, 112, 129, 129, 146, 146, 148, 148, 163, 163, 211, 211, 213, 213, 217, 217, 226, 226, 247, 247, 263, 263, 269, 269, 286, 286, 301, 301, 307, 307, 326, 326, 333, 333, 345, 345, 346, 346, 355, 355, 356, 356, 366, 366, 370, 370, 419, 419, 430, 430, 443, 443, 457, 457, 500, 500, 527, 527, 555, 555, 561, 561, 577, 577, 578, 578, 826, 826, 832, 832, 858, 858, 862, 862, 928, 928, 928, 928, 954, 954, 968, 968], "q = (0, 0, 1/2)": [111, 111, 124, 124, 131, 131, 146, 146, 163, 163, 164, 164, 175, 175, 198, 198, 200, 200, 236, 236, 251, 251, 263, 263, 266, 266, 276, 276, 281, 281, 283, 283, 305, 305, 311, 311, 337, 337, 338, 338, 356, 356, 361, 361, 364, 364, 384, 384, 427, 427, 453, 453, 457, 457, 495, 495, 502, 502, 504, 504, 524, 524, 540, 540, 575, 575, 599, 599, 832, 832, 840, 840, 872, 872, 885, 885, 904, 904, 912, 912, 958, 958, 1008, 1008], "q = (1/2, 0, 1/2)": [111, 111, 128, 128, 132, 132, 143, 143, 160, 160, 167, 167, 177, 177, 198, 198, 199, 199, 235, 235, 251, 251, 263, 263, 271, 271, 275, 275, 278, 278, 283, 283, 311, 311, 311, 311, 334, 334, 337, 337, 349, 349, 357, 357, 361, 361, 394, 394, 429, 429, 454, 454, 457, 457, 489, 489, 503, 503, 510, 510, 522, 522, 540, 540, 575, 575, 596, 596, 834, 834, 838, 838, 878, 878, 878, 878, 904, 904, 912, 912, 958, 958, 1009, 1009], "q = (1/2, 1/2, 0)": [115, 115, 115, 115, 127, 127, 127, 127, 159, 159, 159, 159, 216, 216, 216, 216, 227, 227, 227, 227, 248, 248, 248, 248, 278, 278, 278, 278, 298, 298, 298, 298, 329, 329, 329, 329, 347, 347, 347, 347, 361, 361, 361, 361, 369, 369, 369, 369, 421, 421, 421, 421, 453, 453, 453, 453, 513, 513, 513, 513, 557, 557, 557, 557, 578, 578, 578, 578, 829, 829, 829, 829, 860, 860, 860, 860, 928, 928, 928, 928, 960, 960, 960, 960], "q = (1/2, 1/2, 1/2)": [128, 128, 128, 128, 158, 158, 158, 158, 182, 182, 182, 182, 197, 197, 197, 197, 208, 208, 208, 208, 240, 240, 240, 240, 264, 264, 264, 264, 301, 301, 301, 301, 320, 320, 320, 320, 334, 334, 334, 334, 346, 346, 346, 346, 361, 361, 361, 361, 460, 460, 460, 460, 474, 474, 474, 474, 503, 503, 503, 503, 527, 527, 527, 527, 581, 581, 581, 581, 837, 837, 837, 837, 873, 873, 873, 873, 925, 925, 925, 925, 971, 971, 971, 971], "q = (0, 1/2, 1/2)": [133, 133, 135, 135, 154, 154, 156, 156, 178, 178, 180, 180, 186, 186, 198, 198, 206, 206, 217, 217, 242, 242, 244, 244, 257, 257, 271, 271, 293, 293, 303, 303, 316, 316, 323, 323, 334, 334, 334, 334, 346, 346, 348, 348, 362, 362, 363, 363, 457, 457, 465, 465, 466, 466, 479, 479, 499, 499, 509, 509, 521, 521, 530, 530, 580, 580, 583, 583, 833, 833, 840, 840, 867, 867, 881, 881, 923, 923, 926, 926, 971, 971, 971, 971]}, "dispersion_cm-1": {"(ζ, 0, 0)": {"ζ = 0": [0, 0, 0, 81, 120, 136, 138, 142, 147, 153, 171, 173, 181, 198, 201, 209, 212, 218, 219, 226, 235, 240, 241, 267, 268, 270, 272, 287, 309, 315, 316, 318, 320, 321, 321, 328, 334, 338, 345, 346, 362, 363, 374, 374, 377, 381, 389, 396, 397, 412, 429, 447, 448, 452, 465, 471, 472, 493, 514, 529, 548, 556, 559, 564, 568, 577, 583, 604, 821, 829, 830, 831, 853, 857, 891, 897, 918, 920, 920, 929, 931, 944, 954, 964], "ζ = 1/4*": [32, 36, 57, 76, 103, 134, 136, 142, 144, 147, 173, 179, 186, 199, 205, 206, 211, 217, 219, 227, 228, 238, 249, 262, 267, 269, 270, 281, 313, 316, 317, 319, 320, 327, 327, 330, 333, 337, 343, 345, 356, 358, 366, 374, 375, 382, 399, 402, 405, 409, 426, 442, 449, 452, 466, 471, 473, 489, 516, 526, 554, 558, 560, 563, 568, 572, 588, 601, 822, 828, 830, 831, 854, 856, 892, 896, 919, 921, 922, 929, 931, 940, 959, 964], "ζ = 1/2": [59, 59, 71, 71, 108, 108, 133, 133, 146, 146, 175, 175, 198, 198, 209, 209, 213, 213, 219, 219, 232, 232, 254, 254, 267, 267, 273, 273, 316, 316, 320, 320, 324, 324, 332, 332, 337, 337, 345, 345, 348, 348, 370, 370, 377, 377, 403, 403, 417, 417, 426, 426, 451, 451, 468, 468, 480, 480, 520, 520, 561, 561, 562, 562, 566, 566, 595, 595, 825, 825, 831, 831, 855, 855, 894, 894, 921, 921, 926, 926, 935, 935, 963, 963]}, "(0, ζ, 0)": {"ζ = 0": [0, 0, 0, 81, 120, 136, 138, 142, 147, 153, 171, 173, 183, 189, 201, 209, 212, 218, 219, 226, 235, 240, 241, 265, 268, 268, 270, 287, 309, 315, 316, 320, 321, 321, 328, 334, 338, 344, 346, 352, 362, 363, 370, 374, 374, 381, 388, 396, 397, 408, 412, 429, 448, 452, 471, 472, 479, 512, 514, 529, 532, 556, 559, 564, 568, 577, 583, 604, 821, 829, 829, 830, 853, 857, 871, 897, 918, 920, 929, 931, 944, 947, 954, 973], "ζ = 1/4*": [52, 58, 100, 107, 127, 133, 136, 142, 163, 168, 171, 179, 183, 185, 193, 202, 205, 222, 226, 239, 242, 251, 256, 264, 266, 270, 271, 273, 305, 313, 314, 315, 325, 326, 329, 337, 341, 341, 347, 348, 359, 359, 359, 361, 371, 378, 381, 384, 406, 420, 422, 428, 444, 447, 463, 473, 473, 515, 518, 530, 542, 558, 562, 563, 567, 576, 581, 594, 822, 828, 830, 831, 855, 856, 865, 880, 924, 928, 930, 931, 943, 954, 957, 973], "ζ = 1/2": [109, 109, 112, 112, 129, 129, 146, 146, 148, 148, 163, 163, 211, 211, 213, 213, 217, 217, 226, 226, 247, 247, 263, 263, 269, 269, 286, 286, 301, 301, 307, 307, 326, 326, 333, 333, 345, 345, 346, 346, 355, 355, 356, 356, 366, 366, 370, 370, 419, 419, 430, 430, 443, 443, 457, 457, 500, 500, 527, 527, 555, 555, 561, 561, 577, 577, 578, 578, 826, 826, 832, 832, 858, 858, 862, 862, 928, 928, 928, 928, 954, 954, 968, 968]}, "(0, 0, ζ)": {"ζ = 0": [0, 0, 0, 81, 120, 136, 138, 142, 147, 153, 171, 173, 181, 189, 201, 210, 212, 218, 219, 226, 236, 240, 241, 265, 268, 268, 270, 287, 309, 315, 316, 318, 320, 321, 321, 328, 334, 344, 346, 352, 361, 363, 374, 374, 380, 388, 389, 396, 397, 412, 418, 429, 448, 452, 465, 472, 477, 479, 512, 514, 529, 559, 564, 568, 577, 583, 604, 606, 821, 829, 830, 834, 853, 857, 871, 891, 897, 920, 929, 931, 940, 944, 947, 1030], "ζ = 1/4*": [64, 77, 95, 123, 128, 138, 144, 150, 156, 158, 169, 169, 176, 191, 193, 201, 205, 216, 220, 236, 236, 238, 238, 265, 268, 273, 273, 277, 284, 293, 298, 311, 316, 319, 323, 325, 329, 339, 344, 346, 347, 360, 364, 366, 368, 372, 384, 410, 415, 420, 431, 446, 462, 463, 476, 478, 480, 482, 508, 509, 532, 535, 554, 554, 577, 583, 596, 605, 827, 834, 835, 836, 864, 868, 873, 895, 901, 907, 915, 924, 946, 954, 977, 1024], "ζ = 1/2": [111, 111, 124, 124, 131, 131, 146, 146, 163, 163, 164, 164, 175, 175, 198, 198, 200, 200, 236, 236, 251, 251, 263, 263, 266, 266, 276, 276, 281, 281, 283, 283, 305, 305, 311, 311, 337, 337, 338, 338, 356, 356, 361, 361, 364, 364, 384, 384, 427, 427, 453, 453, 457, 457, 495, 495, 502, 502, 504, 504, 524, 524, 540, 540, 575, 575, 599, 599, 832, 832, 840, 840, 872, 872, 885, 885, 904, 904, 912, 912, 958, 958, 1008, 1008]}}, "density_of_states": {"bin_width_cm-1": 100, "percent_of_modes": [2, 16, 19, 21, 12, 12, 0, 0, 10, 9, 0]}, "mean_frequency_cm-1": 436, "mean_frequency_by_element_cm-1": {"Mg": 309, "Fe": 204, "Si": 584, "O": 489}, "debye_temperature_of_the_mean_frequency_K": 837, "widest_gap_cm-1": 215, "branch_groups": [{"branches": 68, "range_cm-1": [0, 606], "kinetic_energy_percent": {"O": 55, "Fe": 18, "Mg": 18, "Si": 10}}, {"branches": 4, "range_cm-1": [821, 840], "kinetic_energy_percent": {"O": 94}}, {"branches": 12, "range_cm-1": [853, 1030], "kinetic_energy_percent": {"O": 58, "Si": 41}}], "zero_point_energy_meV_per_atom": 81.1, "vibrational_free_energy_meV_per_atom": {"50 K": 81, "100 K": 80, "200 K": 74, "298 K": 61, "600 K": -12, "1000 K": -161}, "vibrational_entropy_J_per_K_mol_atoms": {"50 K": 0.5, "100 K": 2.9, "200 K": 9.5, "298 K": 15.6, "600 K": 29.7, "1000 K": 41.6}, "isochoric_heat_capacity_J_per_K_mol_atoms": {"50 K": 1.5, "100 K": 6.0, "200 K": 13.3, "298 K": 17.4, "600 K": 22.3, "1000 K": 23.9}, "isochoric_specific_heat_at_298_K_J_per_g_K": 0.707, "mean_on_site_force_constant_N_per_m": {"Mg": 151, "Fe": 169, "Si": 727, "O": 283}, "rms_displacement_along_one_axis_at_298_K_Å": {"Mg": 0.074, "Fe": 0.075, "Si": 0.062, "O": 0.077}, "rms_displacement_along_one_axis_at_0_K_Å": {"Mg": 0.051, "Fe": 0.042, "Si": 0.04, "O": 0.054}, "rms_displacement_by_axis_at_298_K_Å": {"Mg": {"a": 0.069, "b": 0.077, "c": 0.076}, "Fe": {"a": 0.083, "b": 0.073, "c": 0.068}, "Si": {"a": 0.065, "b": 0.066, "c": 0.055}, "O": {"a": 0.079, "b": 0.08, "c": 0.07}}}, "measured": ["Measured: Debye temperature 800 K (olivine (α), 350 to 700 K, calorimetric, mean over 350-700 K, from heat capacity)."], "ground_state": {"method": "r²SCAN+U", "program": "dft", "energy_above_hull_meV_per_atom": 2, "magnetic_order": "antiferromagnetic"}, "notes_on_the_results": {"notes": ["The zone's boundary is listed only where a wave doubles the cell. The softest mode there has 41% of its kinetic energy on Fe, 33% on O, 15% on Si and 11% on Mg, and moves the atoms mostly along b. Fe moves furthest.", "The forces are those of its calculated antiferromagnetic order at 0 K."]}, "run_times": {"this_property": ["r²SCAN+U single point, 113 runs (spin-polarised): from 23 s (28 atoms, 64 k-points) to 4.8 min (56 atoms, 32 k-points) on 16 vCPUs, summing to 4.6 h.", "PBEsol+U single point, 2 runs (28 atoms, 36 k-points, spin-polarised): 15 to 56 s each on 4 vCPUs (Intel Xeon).", "PBEsol+U single point (28 atoms, 140 k-points, spin-polarised): 35 s on 16 vCPUs (Intel Xeon).", "PBEsol+U search for the lowest filling of the orbitals (28 atoms, 8 k-points, spin-polarised, light settings): 54 s on 4 vCPUs (Intel Xeon).", "PBEsol+U relaxation (28 atoms, 36 k-points, spin-polarised, 5 steps): 31 s on 16 vCPUs (Intel Xeon).", "PBEsol+U single point with band energies, 2 runs (28 atoms, 140 k-points, spin-polarised): 24 s (bands at 5 k-points) and 84 s (bands at 92 k-points) on 16 vCPUs (Intel Xeon).", "PBEsol+U DFPT permittivity and Born charges with their ground state (28 atoms, 36 k-points, further k-points of its own for the field's response, spin-polarised): 5.1 min on 16 vCPUs (Intel Xeon).", "phonopy, phonon spectrum and thermal properties from given force constants (28 atoms): 7 s on 4 vCPUs (AMD EPYC).", "phonopy, phonon density of states from given force constants (28 atoms): 4 s on 4 vCPUs (AMD EPYC).", "phonopy, phonon dispersion from given force constants (28 atoms): 2 s on 4 vCPUs (AMD EPYC).", "Together these used 76 vCPU-hours."]}}